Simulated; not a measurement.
{"formula": "ZnGaSnSb3", "space_group": "Imm2", "property": "quasiparticle band gap", "method": {"name": "G₀W₀ from HSE06, without phonons or spin–orbit coupling", "program": "dft", "known_error": "In our tests on six crystals whose gaps in r²SCAN are too narrow to start from, G₀W₀ from HSE06 without spin–orbit coupling was 0.1 to 0.5 eV wider than the measured gap."}, "notes": ["Spin–orbit coupling on Sb and Sn can narrow the gap by tenths of an eV or more where their p or d states form a band edge, above all a degenerate one.", "The DFT code gives the quasiparticle levels, and our own scripts extrapolate them in plane waves and k-points and interpolate them onto a denser mesh of k-points."], "caution": "The crystal's structure or ground state is in some doubt; see the notes after the results.", "structure": {"cell": {"a": 4.409, "b": 4.43, "c": 18.604}, "sites": [["Zn", "2a", 0, 0, 0], ["Ga", "2a", 0, 0, 0.3469], ["Sn", "2a", 0, 0, 0.6698], ["Sb", "2b", 0, 0.5, 0.265], ["Sb", "2b", 0, 0.5, 0.5769], ["Sb", "2b", 0, 0.5, 0.9253]], "relaxed_in": "r²SCAN+rVV10", "starting_structure": "a calculated one, made by putting other elements into a structure from the Materials Project or the Crystallography Open Database and relaxing it with the learned potential PET-OMat"}, "values": {"band_gap_eV": 0.35, "gap_type": "direct", "valence_top_at": "Γ", "conduction_bottom_at": "Γ", "least_direct_gap_eV": 0.35, "numerical_error_eV": 0.06, "quasiparticle_weight_at_valence_top": 0.75, "quasiparticle_weight_at_conduction_bottom": 0.76, "gap_between_the_same_states_in_HSE06_eV": 0.31, "gap_between_the_same_states_with_bare_exchange_eV": 4.3, "band_gap_with_spin_orbit_eV": null}, "ground_state": {"method": "r²SCAN+rVV10", "program": "dft", "energy_above_hull_meV_per_atom": 32, "band_gap_eV": 0.0, "band_gap_with_spin_orbit_eV": 0.0, "magnetic_order": "none"}, "notes_on_the_results": {"notes": ["On 147 k-points, with the screening and the empty bands cut off at 100 eV, G₀W₀'s gap is an unconverged 0.45 eV. Extrapolating the mesh, from 60 and 147 points, changes that by +0.01 eV. Extrapolating the basis, by runs with harder PAW files and cutoffs of up to 260 eV on a coarser mesh, and by a remainder that is fitted to higher cutoffs in small cells, changes it by −0.11 eV. The numerical error is about ±0.06 eV, mostly from the basis.", "The gap with spin–orbit coupling isn't given. The coupling's effect is taken from r²SCAN's band edges, and without a hybrid the crystal has hardly any gap.", "The remaining notes are on the crystal's structure and ground state.", "The ground state's bands, in r²SCAN+rVV10, touch or overlap only slightly, and that functional can close a real gap."]}, "run_times": {"this_property": ["G₀W₀@HSE06 quasiparticle energies with their ground state, 4 runs (6 atoms): from 35 s (2×2×2 k-mesh, 507 bands, 105 eV screening cutoff) to 95 s (2×2×2 k-mesh, 1,793 bands, 260 eV screening cutoff) on 16 vCPUs (AMD EPYC), summing to 4.0 min.", "G₀W₀@HSE06 quasiparticle energies with their ground state (6 atoms, 147 k-points, 455 bands, 100 eV screening cutoff): 83 s on 60 vCPUs (Intel Xeon).", "G₀W₀@HSE06 quasiparticle energies with their ground state (6 atoms, 2×2×2 k-mesh, 455 bands, 100 eV screening cutoff): 17 s on 4 vCPUs (AMD EPYC).", "r²SCAN+rVV10 single point with band energies (6 atoms, 243 k-points, bands at 46 k-points): 21 s on 4 vCPUs (AMD EPYC).", "r²SCAN single point (6 atoms, 48 k-points): 5 s on 4 vCPUs (Intel Xeon 6975P-C).", "r²SCAN single point (6 atoms, 512 k-points): 22 s on 4 vCPUs (AMD EPYC).", "r²SCAN single point with band energies, 2 runs (6 atoms, 243 k-points): 10 s (bands at 220 k-points) and 17 s (bands at 627 k-points) on 16 vCPUs (AMD EPYC).", "r²SCAN single point with band energies (6 atoms, 243 k-points, bands at 14 k-points): 12 s on 4 vCPUs (AMD EPYC).", "Together these used 2.6 vCPU-hours."]}}